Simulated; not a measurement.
{"formula": "CdNpTiO6", "space_group": "P-31c", "property": "effective masses", "method": {"name": "r²SCAN without spin–orbit coupling or phonons, as the bare bands' conductivity masses, averaged over each edge's carriers at 300 K", "program": "The DFT code and BoltzTraP2 26.3.1"}, "notes": ["A carrier's mass is the harmonic mean over directions.", "The distance to the next band is the least at one k-point, among the states within 0.1 eV of the edge.", "A density-of-states mass is that of one band with both spins which would hold as many carriers.", "The moments are held in their order, which a real crystal may have lost at 300 K. Another order, even of nearly the same energy, can halve or double a heavy mass.", "In reality an actinide's 5f bands are much changed by spin–orbit coupling and by correlation, which are left out, so the figures for any edge that is made of them are only a rough guide.", "The remaining notes are on the crystal's structure and ground state.", "A partly filled 5f shell has several states in r²SCAN, and a calculation can end in one that is up to 0.1 eV per atom above the lowest, with another gap and another ranking of the magnetic orders.", "The ground state's moments on neptunium are the spins alone, without the orbital moments that spin–orbit coupling brings. The real moments on neptunium, and their order, may be quite different, or they may vanish.", "r²SCAN puts the filled 5f levels of neptunium too high and the empty ones too low, so the real gap may be much wider than r²SCAN's, as it was by 1.5 to 2 eV in our tests of three dioxides.", "r²SCAN can choose the wrong magnetic order, or give one to a crystal that really has none."], "caution": "Some of these results are doubtful; see the notes after them.", "values": {"electron_mass_mₑ": 3.2, "electron_masses_by_direction_mₑ": {"in the ab plane": 3.1, "along c": 3.4}, "electron_density_of_states_mass_mₑ": 1.8, "effective_density_of_conduction_states_at_300_K_per_cm3": 6e+19, "conduction_bottom_at": "Γ", "distance_to_the_next_conduction_band_of_its_spin_eV": 0.09, "distance_to_the_conduction_bottom_of_the_other_spin_eV": 0.13, "hole_mass_mₑ": 30, "hole_masses_by_direction_mₑ": {"in the ab plane": 42, "along c": 18}, "hole_density_of_states_mass_mₑ": 18, "effective_density_of_valence_states_at_300_K_per_cm3": 1.9e+21, "valence_top_at": "M", "distance_to_the_next_valence_band_of_its_spin_eV": 0.0, "distance_to_the_valence_top_of_the_other_spin_eV": 0.61}, "structure": {"cell": {"a": 5.372, "c": 9.375}, "sites": [["Cd", "2b", 0, 0, 0], ["Np", "2c", "1/3", "2/3", 0.25], ["Ti", "2d", "2/3", "1/3", 0.25], ["O", "12i", 0.0128, 0.3679, 0.6386]], "relaxed_in": "r²SCAN", "starting_structure": "a calculated one from the Alexandria database"}, "ground_state": {"method": "r²SCAN", "program": "dft", "energy_above_hull_meV_per_atom": 37, "magnetic_order": "ferromagnetic", "kind_of_order_is_decided_in_this_method": false}, "notes_on_the_results": {"notes": ["HSE06 puts the valence top at Γ, so the holes' masses may differ from these.", "The gap of these bands, 1.73 eV, is well under HSE06's, 3.46, so their edges may be other states than the real ones, or have other shapes.", "A check of the slopes at some points suggests that the interpolation makes the holes about 9% too heavy.", "The remaining notes are on the crystal's structure and ground state.", "The magnetic order is undecided, since the lowest states are too close to rank with confidence.", "The gap depends on the order: in r²SCAN and on the same k-points, another state, with opposed spins and no net moment, has a gap that is 0.07 eV wider."], "on_the_method": {"known_error": "We have no test on magnets or on bands as narrow as its electrons' and holes', whose masses depend strongly on the functional, and whose real carriers often hop as small polarons."}}, "run_times": {"this_property": ["r²SCAN single point with band energies, 5 runs (18 atoms, 196 k-points, spin-polarised): from 19 s (bands at 40 k-points) to 97 s (bands at 320 k-points) on 16 vCPUs (Intel Xeon), summing to 4.5 min.", "BoltzTraP2, band interpolation and Boltzmann transport (18 atoms, 14 bands, 99 irreducible k-points): 8 s on 4 vCPUs (AMD EPYC).", "Together these used 72 vCPU-minutes."]}}